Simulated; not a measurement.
{"formula": "ScTa2S4", "space_group": "Imm2", "property": "relaxed structure and formation energy", "method": {"name": "r²SCAN", "program": "dft", "known_error": "On compounds other than oxides and halides in our tests, it missed measured formation enthalpies by 0.06 eV per atom and volumes by 1.6% on average. Its competing phases and elements may have used any of our builds. Put on one zero, their energies agreed within 0.13 meV per atom in nine of ten, but about one magnetic run in fifty ended in another state."}, "notes": ["A learned potential took the relaxation's first steps, and DFT finished it. No distortion of lower symmetry was looked for, except any that an order of spins or orbitals brings, so the crystal may be unstable against one.", "The values with spin–orbit coupling rest on a further run, with no atom moved and the spins started along c. All the others leave it out.", "In our tests the cohesive energies of 22 transition metals missed by 0.4 eV per atom on average, and a compound carries its elements' errors in proportion.", "A label such as S1 counts that element's sites, in the structure's order.", "Its gap is called direct or indirect in the zone of the magnetic cell, which is twice as large as the crystal's primitive cell and folds its bands.", "r²SCAN can choose the wrong magnetic order, or give one to a crystal that really has none."], "values": {"formation_energy_eV_per_atom": -1.484, "cohesive_energy_eV_per_atom": 6.02, "band_gap_eV": 0.19, "gap_is_direct": false, "least_direct_gap_eV": 0.53, "density_g_per_cm3": 6.89, "volume_Å3_per_atom": 18.43, "magnetic_order": "antiferromagnetic", "kind_of_order_is_decided_in_this_method": true, "net_moment_μB_per_formula_unit": 0.0, "formation_energy_with_spin_orbit_eV_per_atom": -1.478, "band_gap_with_spin_orbit_eV": 0.15, "dimensions_of_bonding": 3, "is_polar": true, "nearest_neighbours_Å": {"Ta–S": 2.47, "Sc–S": 2.58}, "neighbours": {"Sc": "6 S (2 at 2.58 and 4 at 2.65 Å) and 2 Sc at 3.31 Å [ScS₆ trigonal prism]", "Ta": "6 S (2 at 2.47, 1 at 2.48 and 3 at 2.50 Å) and 6 Ta (2 at 3.31 and 4 at 3.32 Å) [TaS₆ trigonal prism]", "S1": "3 Ta (2 at 2.47 and 1 at 2.48 Å) and 1 Sc at 2.58 Å", "S2": "3 Ta at 2.50 Å and 2 Sc at 2.65 Å"}, "shortest_distances_of_other_pairs_Å": {"Sc–Ta": 3.38}, "energy_above_hull_meV_per_atom": null}, "structure": {"cell": {"a": 3.312, "b": 13.517, "c": 5.762}, "sites": [["Sc", "2a", 0, 0, 0], ["Ta", "4d", 0, 0.2497, 0.0184], ["S", "4d", 0, 0.1344, 0.6827], ["S", "4d", 0, 0.3691, 0.6874]], "relaxed_in": "r²SCAN", "before_relaxation": {"source": "a calculated one, made by putting other elements into a structure from the Materials Project or the Crystallography Open Database and relaxing it with the learned potential PET-OMat", "space_group": "Imm2", "cell": {"a": 3.335, "b": 13.483, "c": 5.756}, "sites": [["Sc", "2a", 0, 0, 0], ["Ta", "4d", 0, 0.2501, 0.0137], ["S", "4d", 0, 0.1324, 0.6783], ["S", "4d", 0, 0.3692, 0.6811]]}}, "notes_on_the_results": {"notes": ["The energy above the hull has no value, since the competing phases weren't searched for spins that no one atom holds, which could lower them too. Nor were the elements, so the formation energy may be too low. The crystal's state without spin lies at least 101 meV per atom above the hull, by our list of measured and predicted phases in the same method, and perhaps much more.", "Through its 6 S, Sc shares faces with 2 Ta, edges with 2 Sc, and corners with 12 Ta. Through its 6 S, Ta shares a face with 1 Sc, edges with 6 Ta, and corners with 6 Sc.", "The formation energy is relative to hcp Sc (ferromagnetic in r²SCAN, unlike the real metal; the moments lower that metal by about 40 meV per Sc atom), bcc Ta and orthorhombic S₈.", "The spin density's absolute value adds up to 0.58 μB per formula unit, and the moments within atomic spheres, without their signs, to 0.06. Before it's relaxed, this state lies 6.3 meV per atom below the one without spin. DFT often gives a crystal a spread spin that the real one lacks, so that spin, and any gap that it opens, may not be real."]}, "run_times": {"relaxation_and_ground_state": ["The learned potential PET-MAD, first guess at the structure, which DFT may not use (7 atoms): 12 s on 4 vCPUs (AMD EPYC).", "r²SCAN single point, 22 runs: from 6 s (7 atoms, 288 k-points, light settings) to 8.5 min (14 atoms, 384 k-points, spin-polarised) on 4 vCPUs, summing to 24 min.", "r²SCAN relaxation, 3 runs (spin-polarised): from 29 s (7 atoms, 432 k-points, 6 steps) to 3.9 min (7 atoms, 432 k-points, 7 steps) on 4 vCPUs, summing to 7.3 min.", "r²SCAN single point with band energies, 3 runs (14 atoms, spin-polarised): from 41 s (48 k-points, bands at 12 k-points) to 5.1 min (384 k-points, bands at 49 k-points) on 4 vCPUs (Intel Xeon), summing to 9.2 min.", "r²SCAN+SOC single point with band energies (14 atoms, 48 k-points, bands at 12 k-points): 5.7 min on 4 vCPUs (Intel Xeon).", "Together these used 3.1 vCPU-hours."]}}